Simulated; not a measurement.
{"formula": "Rb2RaBr4", "space_group": "I-42d", "property": "refractive index and optical absorption", "method": {"name": "r²SCAN+rVV10 by independent particles, moved to HSE06's gap, without excitons, local fields, phonons or spin–orbit coupling", "program": "dft", "known_error": "In our tests on 54 crystals with direct gaps over 1.2 eV, it missed the refractive index measured below the gap by 3% on average, while Abbe numbers were about a quarter too high, and absorption near the edge was often only half the measured."}, "notes": ["The onsets rest on HSE06's gap, which is too narrow in such halides, and leave out excitons, which lower a real edge and so take back part of that error. In our tests on five, that gap lay from 1.5 eV under the measured edge of absorption to 0.3 above it.", "The remaining notes are on the crystal's structure and ground state.", "Nearly all the compounds of Ra from which the hull is built are copies of like elements' compounds, so a missing competing phase is likelier than usual.", "The gap of a halide in r²SCAN+rVV10 is typically 25 to 35% too narrow, by our tests.", "With spin–orbit coupling a gap in r²SCAN+rVV10 is usually too narrow, so it needn't be nearer the real one than the gap without."], "caution": "Some of these results are doubtful; see the notes after them.", "structure": {"cell": {"a": 10.029, "c": 10.081}, "sites": [["Rb", "8d", 0.3833, 0.25, 0.125], ["Ra", "4a", 0, 0, 0], ["Br", "16e", 0.0725, 0.1766, 0.2938]], "relaxed_in": "r²SCAN+rVV10", "starting_structure": "a guess, made by putting other elements into another crystal's structure, with its cell estimated from like compounds, by learned potentials and a fit to DFT's volumes"}, "values": {"refractive_index_at_long_wavelengths": 1.75, "electronic_permittivity": 3.07, "refractive_index_at_589_nm": 1.78, "birefringence_at_long_wavelengths": 0.005, "birefringence_at_589_nm": 0.006, "abbe_number": 36, "onset_of_direct_absorption_at_1_per_μm_eV": 5.45, "onset_above_band_gap_eV": 0.08, "onset_of_direct_absorption_at_10_per_μm_eV": 6.36, "direct_absorption_at_589_nm_per_μm": 0, "efficiency_of_an_ideal_solar_cell_0.5_μm_thick_by_direct_absorption_percent": 0.0}, "ground_state": {"method": "r²SCAN+rVV10", "program": "dft", "energy_above_hull_meV_per_atom": 0, "magnetic_order": "none"}, "notes_on_the_results": {"notes": ["Every transition is moved up by 0.55 eV, which makes the least direct gap 5.41 eV, as in HSE06. The band gap in HSE06 is 5.37 eV, and without phonons nothing is absorbed between the two.", "The transition across r²SCAN+rVV10's least direct gap, at Γ, is allowed: its Kane energy 2|p|²/m is 5.05 eV, as a mean over polarisations (3.5 across c and 8.2 along c). That is summed over the 3 transitions within about 0.03 eV of the lowest.", "The polarisations' onsets lie close together: their spread, from where one reaches 1 per μm to where all do, is 0.06 eV.", "Up to 12 eV, the mean ε₂, smoothed by 0.1 eV, has a peak of 5.1 at 7.8 eV.", "Spin–orbit coupling, which is left out, narrows the least direct gap by 0.17 eV, and may move the onsets by as much."]}, "run_times": {"this_property": ["HSE06 single point with band energies (14 atoms, 16 k-points, bands at 2 k-points): 37 s on 32 vCPUs (Intel Xeon).", "r²SCAN+rVV10 single point with independent-particle optics, 2 runs (14 atoms, 32 k-points): 1.7 min (1 k-point for the optics, 56 empty bands) and 9.9 min (96 empty bands, k·p interpolation between the k-points) on 4 vCPUs (Intel Xeon).", "Together these used 66 vCPU-minutes."]}}